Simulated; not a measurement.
{"formula": "Ti4GaAl", "space_group": "C2/m", "property": "orbital make-up of the electronic states", "method": {"name": "r²SCAN, with Löwdin's projections of the states", "program": "our DFT code", "known_error": "In our tests on 61 crystals, our DFT code and VASP agreed within 0.05 eV on a centre and 1 point on a share nine times in ten, but another choice of orbitals often changes a share by 10 to 60% of itself, and typically moves a centre by 0.1 eV, or by 0.3 for an early metal's d and 0.7 for a metal's p."}, "notes": ["Our DFT code projects the states on free atoms' orbitals, made orthogonal by Löwdin's method, and our own script averages over energy, so counts and shares are approximate.", "A shell's centre is the mean energy of the middle 80% of its filled states, over all its element's atoms, and its marks are the means around their 10% and 90% points. Its count includes its share of the bonds, so a formally empty shell has one too.", "Energies are from the Fermi level, and states are counted down to −17 eV. A shell may have gaps between its marks, so its centre is a mean and needn't be a level. Weight in a distant band can pull a mark far out, and the centre too.", "Densities of states are of both spins, and are converged to about 5%, except beside narrow peaks and in dips. Those at the Fermi level are averaged over about 0.1 eV, so beside a steep edge they take in its tail.", "The rest of the states lies in shells that aren't named, such as most elements' outer s, or in no orbital, as between the atoms. Most metals' empty p shells aren't projected on, so their neighbours' counts and shares take in part of that weight."], "values": {"filled_shells": {"Ti 3d": {"electrons_per_atom": 2.9, "centre_eV": -1.11, "lower_mark_eV": -3.3, "upper_mark_eV": -0.3}, "Ga 4s": {"electrons_per_atom": 1.2, "centre_eV": -6.78, "lower_mark_eV": -8.3, "upper_mark_eV": -3.5}, "Ga 4p": {"electrons_per_atom": 2.6, "centre_eV": -2.6, "lower_mark_eV": -5.4, "upper_mark_eV": -0.7}, "Al 3p": {"electrons_per_atom": 2.5, "centre_eV": -2.54, "lower_mark_eV": -5.7, "upper_mark_eV": -0.7}}, "states_at_the_fermi_level_per_eV_per_atom": 0.47, "mean_states_per_eV_per_atom_in_ranges_from_the_fermi_level": {"−1.5 to 0 eV": 1.11, "−0.3 to 0 eV": 0.99, "0 to 0.3 eV": 0.51, "0 to 1.5 eV": 0.85}, "shares_at_the_fermi_level_percent": {"Ti 3d": 82, "Al 3p": 6, "Ga 4p": 5, "the rest": 6}, "states_at_the_fermi_level_per_eV_per_atom_of_its_element": {"Ti 3d": 0.58, "Ga 4s": 0.014, "Ga 4p": 0.15, "Al 3p": 0.17}}, "structure": {"cell": {"a": 9.367, "b": 3.701, "c": 5.933, "beta": 108.45}, "sites": [["Ti", "4i", 0.3359, 0, 0.1666], ["Ti", "4i", 0.3361, 0, 0.6692], ["Ga", "2a", 0, 0, 0], ["Al", "2c", 0, 0, 0.5]], "relaxed_in": "r²SCAN", "starting_structure": "a calculated one from the Alexandria database"}, "ground_state": {"method": "r²SCAN", "program": "our DFT code", "energy_above_hull_meV_per_atom": 59, "magnetic_order": "none"}, "notes_on_the_results": {"notes": ["Within 1.5 eV of the Fermi level the density of states, per eV and atom and averaged over about 0.1 eV, is highest (2.00) at −0.45 eV. It stays above half of that from −0.93 to −0.18 eV. Within 1.5 eV of the Fermi level it is lowest (0.42) at +0.10 eV."]}, "run_times": {"this_property": ["Our DFT code, r²SCAN single point with density of states (6 atoms, 700 k-points, 4,332-point k-mesh for the density of states): 28 s on 16 vCPUs (AMD EPYC)."]}}